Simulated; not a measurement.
{"series": "direct exchange between the top two layers, as the strain changes (dopant: Ge; crystal: Si; face: (001)-2×1; cover: Cl)", "what_changes": "the strain", "about": "These values are gathered from the members' own records, and the series may have further members that aren't given here. A pair of members is compared in the methods that have both. The methods disagree on it if two put it in opposite orders, each by more than any stated margin, and it's otherwise too close to tell if one is within that margin. Signs are counted likewise. A percentage is null where the mean size is within the margin. Agreement between methods doesn't show that they're right.", "quantities": [{"quantity": "the barrier from the lowest earlier minimum on the surface to the saddle, in eV", "methods_and_checks": ["Plane-wave PAW DFT on slabs in the DFT code, with no zero-point terms. A learned potential proposed the structures, r²SCAN+rVV10 converged them, and any other method is a single point on those. This sort of step hasn't been checked against measurements. Where 17 of our saddles' energies from the gas were set against experiments, mostly for small molecules on silicon and metals, r²SCAN+rVV10 was off by 0.38 eV on average (70% of their mean size), and too low in 16. On the same structures the error was 0.30 eV (55%) in rev-vdW-DF2, 0.28 eV (51%) in RPBE. RPBE has no dispersion term, so can put a state that dispersion binds, as it does a large adsorbed molecule, far too high. The methods' agreement is therefore also counted without it."], "members": [{"member": "strained by −3.0% in its plane", "note": "Its own record lists a doubt.", "r²SCAN+rVV10": 3.24, "HSE06-D3(BJ)": 3.46, "rev-vdW-DF2": 2.75, "RPBE": 2.72}, {"member": "strained by −1.5% in its plane", "r²SCAN+rVV10": 3.54, "HSE06-D3(BJ)": 3.68, "rev-vdW-DF2": 3.17, "RPBE": 3.21}, {"member": "none", "r²SCAN+rVV10": 3.58, "HSE06-D3(BJ)": 3.71, "rev-vdW-DF2": 3.21, "RPBE": 3.25}, {"member": "strained by +1.5% in its plane", "r²SCAN+rVV10": 3.52, "HSE06-D3(BJ)": 3.45, "rev-vdW-DF2": 2.99, "RPBE": 3.32}, {"member": "strained by +3.0% in its plane", "r²SCAN+rVV10": 3.58, "HSE06-D3(BJ)": 3.68, "rev-vdW-DF2": 3.21, "RPBE": 3.26}], "agreement": {"margin": 0.03, "all methods but RPBE": {"on_each_member's_sign": {"agree": 5, "disagree": 0}, "on_each_pair's_order": {"agree": 5, "disagree": 0, "too_close_to_tell": 5}}, "all methods": {"on_each_member's_sign": {"agree": 5, "disagree": 0}, "on_each_pair's_order": {"agree": 3, "disagree": 3, "too_close_to_tell": 4}}, "HSE06-D3(BJ) against r²SCAN+rVV10": {"on_each_member's_sign": {"agree": 5, "disagree": 0}, "on_each_pair's_order": {"agree": 5, "disagree": 0, "too_close_to_tell": 5}, "mean_difference": 0.104, "mean_absolute_difference_as_percent_of_the_mean_size": 3.8, "mean_absolute_difference_in_changes_between_members_as_percent_of_their_mean_size": 83.8}, "rev-vdW-DF2 against r²SCAN+rVV10": {"on_each_member's_sign": {"agree": 5, "disagree": 0}, "on_each_pair's_order": {"agree": 8, "disagree": 0, "too_close_to_tell": 2}, "mean_difference": -0.426, "mean_absolute_difference_as_percent_of_the_mean_size": 12.2, "mean_absolute_difference_in_changes_between_members_as_percent_of_their_mean_size": 59.5}, "RPBE against r²SCAN+rVV10": {"on_each_member's_sign": {"agree": 5, "disagree": 0}, "on_each_pair's_order": {"agree": 6, "disagree": 2, "too_close_to_tell": 2}, "mean_difference": -0.34, "mean_absolute_difference_as_percent_of_the_mean_size": 9.7, "mean_absolute_difference_in_changes_between_members_as_percent_of_their_mean_size": 87.8}}}, {"quantity": "the largest rise on the whole way from the reactants to the products, any desorption included, in eV", "methods_and_checks": ["Plane-wave PAW DFT on slabs in the DFT code, with no zero-point terms. A learned potential proposed the structures, r²SCAN+rVV10 converged them, and any other method is a single point on those. This sort of step hasn't been checked against measurements. Where 17 of our saddles' energies from the gas were set against experiments, mostly for small molecules on silicon and metals, r²SCAN+rVV10 was off by 0.38 eV on average (70% of their mean size), and too low in 16. On the same structures the error was 0.30 eV (55%) in rev-vdW-DF2, 0.28 eV (51%) in RPBE. RPBE has no dispersion term, so can put a state that dispersion binds, as it does a large adsorbed molecule, far too high. The methods' agreement is therefore also counted without it."], "members": [{"member": "strained by −3.0% in its plane", "note": "Its own record lists a doubt.", "r²SCAN+rVV10": 3.24, "HSE06-D3(BJ)": 3.46, "rev-vdW-DF2": 2.75, "RPBE": 2.72}, {"member": "strained by −1.5% in its plane", "r²SCAN+rVV10": 3.54, "HSE06-D3(BJ)": 3.68, "rev-vdW-DF2": 3.17, "RPBE": 3.21}, {"member": "none", "r²SCAN+rVV10": 3.58, "HSE06-D3(BJ)": 3.71, "rev-vdW-DF2": 3.21, "RPBE": 3.25}, {"member": "strained by +1.5% in its plane", "r²SCAN+rVV10": 3.52, "HSE06-D3(BJ)": 3.45, "rev-vdW-DF2": 2.99, "RPBE": 3.32}, {"member": "strained by +3.0% in its plane", "r²SCAN+rVV10": 3.58, "HSE06-D3(BJ)": 3.68, "rev-vdW-DF2": 3.21, "RPBE": 3.26}], "agreement": {"margin": 0.03, "all methods but RPBE": {"on_each_member's_sign": {"agree": 5, "disagree": 0}, "on_each_pair's_order": {"agree": 5, "disagree": 0, "too_close_to_tell": 5}}, "all methods": {"on_each_member's_sign": {"agree": 5, "disagree": 0}, "on_each_pair's_order": {"agree": 3, "disagree": 3, "too_close_to_tell": 4}}, "HSE06-D3(BJ) against r²SCAN+rVV10": {"on_each_member's_sign": {"agree": 5, "disagree": 0}, "on_each_pair's_order": {"agree": 5, "disagree": 0, "too_close_to_tell": 5}, "mean_difference": 0.104, "mean_absolute_difference_as_percent_of_the_mean_size": 3.8, "mean_absolute_difference_in_changes_between_members_as_percent_of_their_mean_size": 83.8}, "rev-vdW-DF2 against r²SCAN+rVV10": {"on_each_member's_sign": {"agree": 5, "disagree": 0}, "on_each_pair's_order": {"agree": 8, "disagree": 0, "too_close_to_tell": 2}, "mean_difference": -0.426, "mean_absolute_difference_as_percent_of_the_mean_size": 12.2, "mean_absolute_difference_in_changes_between_members_as_percent_of_their_mean_size": 59.5}, "RPBE against r²SCAN+rVV10": {"on_each_member's_sign": {"agree": 5, "disagree": 0}, "on_each_pair's_order": {"agree": 6, "disagree": 2, "too_close_to_tell": 2}, "mean_difference": -0.34, "mean_absolute_difference_as_percent_of_the_mean_size": 9.7, "mean_absolute_difference_in_changes_between_members_as_percent_of_their_mean_size": 87.8}}}, {"quantity": "the reaction energy, in eV", "methods_and_checks": ["Plane-wave PAW DFT on slabs in the DFT code, with no zero-point terms. A learned potential proposed the structures, r²SCAN+rVV10 converged them, and any other method is a single point on those. This sort of step hasn't been checked against measurements. Where 17 of our saddles' energies from the gas were set against experiments, mostly for small molecules on silicon and metals, r²SCAN+rVV10 was off by 0.38 eV on average (70% of their mean size), and too low in 16. On the same structures the error was 0.30 eV (55%) in rev-vdW-DF2, 0.28 eV (51%) in RPBE. RPBE has no dispersion term, so can put a state that dispersion binds, as it does a large adsorbed molecule, far too high. The methods' agreement is therefore also counted without it."], "members": [{"member": "strained by −3.0% in its plane", "note": "Its own record lists a doubt.", "r²SCAN+rVV10": 0.35, "HSE06-D3(BJ)": 0.33, "rev-vdW-DF2": 0.31, "RPBE": 0.28}, {"member": "strained by −1.5% in its plane", "r²SCAN+rVV10": 0.35, "HSE06-D3(BJ)": 0.33, "rev-vdW-DF2": 0.31, "RPBE": 0.28}, {"member": "none", "r²SCAN+rVV10": 0.35, "HSE06-D3(BJ)": 0.33, "rev-vdW-DF2": 0.31, "RPBE": 0.28}, {"member": "strained by +1.5% in its plane", "r²SCAN+rVV10": 0.35, "HSE06-D3(BJ)": 0.33, "rev-vdW-DF2": 0.31, "RPBE": 0.29}, {"member": "strained by +3.0% in its plane", "r²SCAN+rVV10": 0.35, "HSE06-D3(BJ)": 0.34, "rev-vdW-DF2": 0.32, "RPBE": 0.29}], "agreement": {"margin": 0.03, "all methods but RPBE": {"on_each_member's_sign": {"agree": 5, "disagree": 0}, "on_each_pair's_order": {"agree": 0, "disagree": 0, "too_close_to_tell": 10}}, "all methods": {"on_each_member's_sign": {"agree": 5, "disagree": 0}, "on_each_pair's_order": {"agree": 0, "disagree": 0, "too_close_to_tell": 10}}, "HSE06-D3(BJ) against r²SCAN+rVV10": {"on_each_member's_sign": {"agree": 5, "disagree": 0}, "on_each_pair's_order": {"agree": 0, "disagree": 0, "too_close_to_tell": 10}, "mean_difference": -0.018, "mean_absolute_difference_as_percent_of_the_mean_size": 5.1, "mean_absolute_difference_in_changes_between_members_as_percent_of_their_mean_size": null}, "rev-vdW-DF2 against r²SCAN+rVV10": {"on_each_member's_sign": {"agree": 5, "disagree": 0}, "on_each_pair's_order": {"agree": 0, "disagree": 0, "too_close_to_tell": 10}, "mean_difference": -0.038, "mean_absolute_difference_as_percent_of_the_mean_size": 10.9, "mean_absolute_difference_in_changes_between_members_as_percent_of_their_mean_size": null}, "RPBE against r²SCAN+rVV10": {"on_each_member's_sign": {"agree": 5, "disagree": 0}, "on_each_pair's_order": {"agree": 0, "disagree": 0, "too_close_to_tell": 10}, "mean_difference": -0.066, "mean_absolute_difference_as_percent_of_the_mean_size": 18.9, "mean_absolute_difference_in_changes_between_members_as_percent_of_their_mean_size": null}}}]}